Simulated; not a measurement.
{"property": "core-level binding energies and their shifts (XPS)", "surface": "Mo(110), with half a layer of O in threefold hollows (2×1)", "species": "EtI (iodoethane), adsorbed whole. Its I is bonded to 2 Mo of the surface.", "structure_from": "r²SCAN+rVV10 in our DFT code relaxed it, after a search with a learned potential. It's the lowest structure found in which the adsorbate stays whole, and its reactions, which may lead lower, weren't searched for. In that functional it lies at -0.99 eV from the clean slab and the free adsorbate.", "series": ["Core levels after adsorption of ethyl compounds, EtX, on Mo(110), with half a layer of O in threefold hollows (2×1), changing the head group X", "Core levels after adsorption of EtI on metals with adsorbed O, changing the metal, with its usual cover of O", "Core levels after adsorption of EtI on the metals, nitrides and oxides that meet in selective deposition, changing the surface"], "slab": "The slab was cut from the bulk crystal, with 4 atomic layers. The lowest 2 are held at the bulk's places. Here its cell has 64 Mo, 8 O, 2 C, I and 5 H in all, on 1.12 nm², which makes 0.89 of the added species per nm². The pattern of O is borrowed from W(110).", "definition": "A binding energy is the energy that takes one electron out of that atom's core shell, with the other electrons relaxed and the nuclei held, as in the main line of an X-ray photoelectron spectrum (XPS). It counts from the Fermi level. For a shift from a gas, the clean face's work function is added. A shift is this line less the other, so that a positive one is a higher binding energy. Its initial-state part is the change in the depth of the shell's Kohn–Sham level without a hole, and its final-state part is the rest, which is negative where the hole is better screened. Satellites, multiplets and vibrations are left out.", "method": "Plane-wave PAW DFT in VASP 6.6.1, in r²SCAN, RPBE and PBEsol, all on that one structure, with a cutoff of 450 eV, real-space projectors, Gaussian smearing of 0.15 eV, a Γ-centred 3×3 mesh, and the Coulomb kernel cut off across the vacuum. The PAW files are Mo_sv, O, C, I and H. Each energy is the difference of two self-consistent total energies, with and without the hole (ΔSCF). The hole is spherical and has no spin, and the rest of the core is frozen. The runs have no spin. The electron goes to the Fermi level. Our own classical correction, for a charge and its mirror image with the calculated dipole, takes out the repulsion of the hole's periodic images. Charges are Bader's, from critic2, and count the hole's own. They're only a rough guide to a shift, since a hole makes its atom's basin swell, and the border between two atoms of one element moves easily. So a species' gain of Bader electrons overstates what the hole draws from the slab, most of all where its atom is bonded to the surface. A bond here is a distance within about 0.4 Å of the sum of two covalent radii.", "scale": "The calculation gives only differences, so each functional is made to match one measured line of each element, which no shift depends on: I 3d5/2 at 627.56 eV in HI gas (as given by Beach, 1985); C 1s at 290.84 eV in CH4 gas (as given by Wang and Chong, 2025); Mo 3d5/2 at 227.9 eV from the Fermi level in molybdenum (as given by the X-Ray Data Booklet).", "known_errors": "Our lab check was on faces of metals, clean and with atoms or small molecules. r²SCAN missed 19 measured shifts of the substrate's own top atoms by 0.07 eV on average, or 20% of their mean size (RPBE by 0.06 eV and PBEsol by 0.06 eV), and by 0.1 at most, and had the right sign in 15 of the 15 of 0.2 eV or more. It missed 34 binding energies by 0.20 eV on average, or 0.05% (RPBE by 0.26 eV and PBEsol by 0.27 eV), and by 0.7 at most. In a change of those from one species or surface to another it missed by 0.29 eV, or 23% of the changes' mean size. That met our own marks. It had no case like this one, with such a species on this sort of substrate, so these values' errors may be larger. On the molecules by which we chose the PAW files, r²SCAN's shifts differed on average from those of all-electron PySCF, whose whole core relaxes, by 0.05 eV for I (1%; 3 molecules; 0.32 eV in the final-state part alone), 0.05 eV for C (1%; 10 molecules; 0.03 eV in the final-state part alone) and 0.17 eV for Mo (3%; 4 molecules; 0.04 eV in the final-state part alone). In tests on Al, Cu or Ru, a line moved by 0.02 eV on average and 0.07 at most with the holes twice as far apart, at the same coverage (6 holes, in PBEsol); by 0.01 eV on average and 0.02 at most with a finer k-mesh (6 holes, in PBEsol); by 0.04 eV on average and 0.14 at most with a cutoff of 600 eV and exact projectors (6 holes, in r²SCAN). At the top of a tall species the holes' distance moved one by 0.11 eV. No thicker slab of a metal was tested. No shift of a surface species from a free molecule was checked against measurements, and such a one also has the error of the face's vacuum level. The lines are for this coverage, and include the field of the species in the other cells. In three PBEsol tests outside metals, a quarter of the coverage moved a line by 0.14 to 0.37 eV, or 14 to 27% of the species' change to the vacuum level. A line also depends on its structure: bonds 0.02 Å shorter moved one molecule's Hf 4f by 0.22 eV.", "substrate": {"about": "Its own lines are of a hole in a supercell of 64 atoms of the bulk crystal, at the slab's calculated lattice. The scales' crystals have lattices of their own, so even a pure metal's line can differ a little from the one that sets its scale.", "binding_energy_eV": {"Mo 3d5/2": {"r²SCAN": 227.9, "RPBE": 227.9, "PBEsol": 227.9}}, "clean_face's_work_function_eV": {"r²SCAN": 5.09, "RPBE": 4.9, "PBEsol": 5.16}, "work_function_with_the_species_in_r²SCAN_eV": 4.09}, "lines": [{"line": "I 3d5/2", "atom": "I1", "which_is": "I in EtI, bonded to C, and to 2 Mo of the surface", "atoms_like_it_with_itself": 1, "bond_lengths_ang": {"C": [2.2], "surface Mo": [2.95, 3.19]}, "height_over_the_clean_face's_outermost_heavy_atom_ang": 1.7, "binding_energy_eV": {"r²SCAN": 620.54, "RPBE": 620.54, "PBEsol": 620.51}, "shifts": [{"from": "free EtI's I bonded to C", "eV": {"r²SCAN": -0.69, "RPBE": -0.91, "PBEsol": -0.73}, "initial-state_part_in_r²SCAN_eV": 2.2, "final-state_part_in_r²SCAN_eV": -2.89}], "in_r²SCAN": {"bader_charge_without_and_with_the_hole_e": [0.05, 0.28], "species'_gain_of_bader_electrons_with_the_hole": 0.71, "correction_for_the_hole's_images_already_included_eV": -0.01}}, {"line": "C 1s", "atom": "C2", "which_is": "C in EtI, bonded to 2 H, C and I", "atoms_like_it_with_itself": 1, "bond_lengths_ang": {"H": [1.09, 1.09], "C": [1.5], "I": [2.2]}, "height_over_the_clean_face's_outermost_heavy_atom_ang": 2.6, "binding_energy_eV": {"r²SCAN": 284.63, "RPBE": 284.59, "PBEsol": 284.65}, "shifts": [{"from": "free EtI's C bonded to 2 H, C and I", "eV": {"r²SCAN": -1.91, "RPBE": -2.02, "PBEsol": -1.85}, "initial-state_part_in_r²SCAN_eV": 1.12, "final-state_part_in_r²SCAN_eV": -3.03}], "in_r²SCAN": {"bader_charge_without_and_with_the_hole_e": [-0.2, -1.1], "species'_gain_of_bader_electrons_with_the_hole": 0.86, "correction_for_the_hole's_images_already_included_eV": -0.02}}, {"line": "C 1s", "atom": "C3", "which_is": "C in EtI, bonded to 3 H and C", "atoms_like_it_with_itself": 1, "bond_lengths_ang": {"H": [1.09, 1.09, 1.09], "C": [1.5]}, "height_over_the_clean_face's_outermost_heavy_atom_ang": 2.6, "binding_energy_eV": {"r²SCAN": 285.05, "RPBE": 285.06, "PBEsol": 284.96}, "shifts": [{"from": "free EtI's C bonded to 3 H and C", "eV": {"r²SCAN": -0.96, "RPBE": -1.07, "PBEsol": -0.98}, "initial-state_part_in_r²SCAN_eV": 1.04, "final-state_part_in_r²SCAN_eV": -2.0}], "in_r²SCAN": {"bader_charge_without_and_with_the_hole_e": [0.09, -1.12], "species'_gain_of_bader_electrons_with_the_hole": 0.44, "correction_for_the_hole's_images_already_included_eV": -0.12}}, {"line": "Mo 3d5/2", "atom": "Mo4", "which_is": "surface Mo bonded to O and 10 Mo, and to I of the species", "atoms_like_it_with_itself": 1, "bond_lengths_ang": {"O": [2.09], "Mo": "2.60 to 3.22", "species I": [2.95]}, "height_over_the_clean_face's_outermost_heavy_atom_ang": -1.1, "binding_energy_eV": {"r²SCAN": 228.1, "RPBE": 228.05, "PBEsol": 228.05}, "shifts": [{"from": "the substrate's own line", "eV": {"r²SCAN": 0.2, "RPBE": 0.15, "PBEsol": 0.16}, "initial-state_part_in_r²SCAN_eV": 0.35, "final-state_part_in_r²SCAN_eV": -0.15}], "in_r²SCAN": {"bader_charge_without_and_with_the_hole_e": [0.41, -0.03], "correction_for_the_hole's_images_already_included_eV": 0.0}}, {"line": "Mo 3d5/2", "atom": "Mo5", "which_is": "surface Mo bonded to 2 O and 10 Mo, and to I of the species", "atoms_like_it_with_itself": 1, "bond_lengths_ang": {"O": [2.04, 2.08], "Mo": "2.60 to 3.18", "species I": [3.19]}, "height_over_the_clean_face's_outermost_heavy_atom_ang": -1.1, "binding_energy_eV": {"r²SCAN": 228.32, "RPBE": 228.27, "PBEsol": 228.27}, "shifts": [{"from": "the substrate's own line", "eV": {"r²SCAN": 0.43, "RPBE": 0.37, "PBEsol": 0.37}, "initial-state_part_in_r²SCAN_eV": 0.51, "final-state_part_in_r²SCAN_eV": -0.08}], "in_r²SCAN": {"bader_charge_without_and_with_the_hole_e": [0.63, 0.18], "correction_for_the_hole's_images_already_included_eV": 0.0}}], "agreement_of_the_functionals": {"shifts_whose_sign_they_agree_on": 5, "shifts_whose_sign_they_disagree_on": 0, "their_mean_span": "0.12 eV, or 14% of the shifts' mean size"}, "clean_face's_top_atoms'_binding_energies_in_r²SCAN_eV": ["Mo bonded to 2 O and 10 Mo, 1.1 Å deep: 228.29", "Mo bonded to O and 10 Mo, 1.2 Å deep: 228.05", "Mo bonded to 14 Mo, 3.4 Å deep: 228.01"], "structure": {"about": "In Å, with z along the outward normal. The atoms with lines are numbered, and the rest of the species and the slab's nearest atoms follow.", "cell_ang": [[10.891, 0.0, 0.0], [-3.63, 10.268, 0.0], [0.0, 0.0, 22.0]], "atoms": ["I1 0.00 0.00 0.00", "C2 0.66 1.89 0.90", "C3 -0.46 2.90 0.94", "Mo4 1.02 0.19 -2.76", "Mo5 -1.58 0.12 -2.77", "H -0.06 3.84 1.34", "H -1.29 2.58 1.57", "H -0.84 3.12 -0.06", "H 1.01 1.57 1.88", "H 1.49 2.17 0.26", "O -3.03 1.06 -1.67", "O -2.14 -1.57 -1.68", "O 2.54 1.09 -1.65", "O 1.54 3.61 -1.68", "Mo 1.93 -2.36 -2.86", "Mo -2.49 2.68 -2.80", "Mo -2.51 -1.14 -5.01", "Mo -0.69 -2.47 -2.80", "Mo 0.21 -1.13 -5.04", "Mo 2.04 1.43 -5.01", "Mo -0.69 1.42 -5.04", "Mo 0.11 2.80 -2.89", "Mo 3.88 0.11 -2.80", "Mo -4.44 0.22 -2.87", "O 3.34 -1.52 -1.67", "Mo 2.97 2.68 -2.82", "Mo -3.53 -2.36 -2.87", "Mo -3.41 1.42 -5.01", "Mo 2.93 -1.13 -5.00", "O -3.92 3.62 -1.68", "Mo -0.80 5.35 -2.85"]}, "run_times": ["the ground state of a slab in VASP, in PBEsol and then RPBE and then r²SCAN (80 atoms): 2,105 s on 16 vCPUs (AMD EPYC).", "a core hole of a slab in VASP, in PBEsol and then RPBE and then r²SCAN, 5 runs (80 atoms): 3,845 to 4,811 s each on 16 vCPUs (AMD EPYC)."]}